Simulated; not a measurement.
{"formula": "FeV3O8", "space_group": "Cm", "property": "surface energy and band edges", "of": {"face": "(0 0 1)", "terminations": ["2 O, with Fe at 0.34 Å beneath it as cut", "O, with O at 0.11 Å and O at 0.34 Å beneath it as cut"]}, "method": {"name": "r²SCAN+U (U = 2.5 eV on Fe and 1 eV on V) on a slab", "program": "dft"}, "notes": ["The cut breaks 13.4 V–O (2.15 to 2.28 Å) and 4.5 Fe–O (2.18 Å) bonds per nm², for the two new faces together.", "The slab's two sides differ, so its energy and stress are their means, and any pair of numbers is in the order of the terminations.", "With a U, the d or f electrons at a face may have several states, and no other was sought.", "The slab is bare and stoichiometric. A learned potential (PET-OMat) chose its cut.", "The remaining notes are on the crystal's structure and ground state.", "In our tests on oxides, the gap in r²SCAN with a U missed measured ones by 0.5 eV on average, and was about as often too wide as too narrow.", "r²SCAN+U can choose the wrong magnetic order, or give one to a crystal that really has none."], "caution": "Some of these results are doubtful; see the notes after them.", "values": {"mean_surface_energy_J_per_m2": null, "ionisation_energy_eV": null, "electron_affinity_eV": null}, "structure": {"cell": {"a": 11.943, "b": 3.742, "c": 6.453, "beta": 106.49}, "sites": [["Fe", "2a", 0, 0, 0], ["V", "2a", 0.1088, 0, 0.5807], ["V", "2a", 0.303, 0, 0.0138], ["V", "2a", 0.4109, 0, 0.5895], ["O", "2a", 0.0773, 0, 0.3173], ["O", "2a", 0.1552, 0, 0.9489], ["O", "2a", 0.2607, 0, 0.6668], ["O", "2a", 0.3491, 0, 0.3227], ["O", "2a", 0.4611, 0, 0.9414], ["O", "2a", 0.5773, 0, 0.6117], ["O", "2a", 0.8397, 0, 0.0186], ["O", "2a", 0.9522, 0, 0.6481]], "relaxed_in": "r²SCAN+U (U = 2.5 eV on Fe and 1 eV on V)", "starting_structure": "a calculated one from the Alexandria database", "slab": {"atoms": 72, "thickness_A": 18.6, "surface_cell": {"a": 6.26, "b": 7.48, "gamma": 107.4}}}, "ground_state": {"method": "r²SCAN+U", "program": "dft", "energy_above_hull_meV_per_atom": 25, "magnetic_order": "antiferromagnetic"}, "notes_on_the_results": {"notes": ["Those differ slightly, which adds to the error of any difference between the runs, and can by itself fail a check.", "As cut, the slab has an electric field inside, from a polar cut or from charge that passes between its sides, and it wasn't relaxed. Another termination of this face needn't have one. Such a field tilts a slab's levels, and makes its energy depend on its thickness. So its figures are unreliable, and none is given as a value.", "The remaining notes are on the crystal's structure and ground state.", "Another structure of this formula, one from Alexandria in space group P-1, lies 6 meV per atom below the crystal.", "In its magnetic order, a distortion shifts atoms by up to 0.01 Å, which is averaged out in the structure that is given."], "on_the_method": {"known_error": "None applies, since it gives no value."}}, "run_times": {"this_property": ["The learned potential PET-OMat, first guess at the structure, which DFT may not use (24 atoms): 7 s on 4 vCPUs (AMD EPYC).", "The learned potential PET-OMat, screening and relaxations of candidate slabs, 6 runs: from 9 s (at most 96 atoms) to 7.8 min (at most 96 atoms, 11 faces) on 16 vCPUs, summing to 20 min.", "r²SCAN+U single point, 10 runs (spin-polarised): from 21 s (24 atoms, 96 k-points) to 16 min (120 atoms, 16 k-points, cell with vacuum) on 16 vCPUs, summing to 43 min.", "r²SCAN+U relaxation in a fixed cell, 5 runs (spin-polarised): from 1.7 min (24 atoms, 96 k-points, 6 steps) to 37 min (216 atoms, 4 k-points, cell with vacuum, 16 steps) on 16 vCPUs (Intel Xeon), summing to 57 min.", "r²SCAN+U single point with band energies, 3 runs (spin-polarised): from 9 s (24 atoms, 36 k-points, bands at 1 k-point) to 14 min (216 atoms, 9 k-points, bands at 14 k-points, cell with vacuum) on 16 vCPUs, summing to 14 min.", "r²SCAN+U single point, with its SCF unconverged (120 atoms, 16 k-points, spin-polarised, cell with vacuum): 2.0 h on 32 vCPUs (Intel Xeon).", "r²SCAN+U single point (120 atoms, 16 k-points, spin-polarised, cell with vacuum): 7.1 h on 32 vCPUs (Intel Xeon).", "HSE06 single point with band energies (24 atoms, 36 k-points, bands at 5 k-points, spin-polarised): 2.3 min on 16 vCPUs (Intel Xeon).", "Together these used 328 vCPU-hours.", "These runs were for 5 cuts of its faces together."]}}